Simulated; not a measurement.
{"formula": "Nb3Pb", "space_group": "Pm-3n", "property": "relaxed structure and ground state", "method": {"name": "r²SCAN", "program": "VASP 6.6.1", "in_general": "The crystal is relaxed with density functional theory in VASP, a plane-wave PAW code, using r²SCAN, a meta-GGA functional, with spin. DFT starts from a learned potential's guess (PET-MAD or PET-OMat) where that lies near the starting structure, and from the starting structure too where the guess goes far. A few collinear magnetic orders are tried wherever a moment survives, and the relaxation keeps the starting symmetry unless such an order lowers it. All this is at 0 K, for perfectly ordered crystals, without zero-point energy, spin–orbit coupling, a Hubbard U or long-range dispersion forces. VASP gives the energies, forces and stresses, and our own optimiser moves the atoms and the cell, with the stress corrected for the finite cutoff."}, "values": {"volume_Å3_per_atom": 19.16, "density_g_per_cm3": 10.53, "formation_energy_eV_per_atom": 0.028, "cohesive_energy_eV_per_atom": 5.48, "band_gap_eV": 0.0, "magnetic_order": "none"}, "structure": {"cell": {"a": 5.352}, "sites": [["Nb", "6c", 0.25, 0, 0.5], ["Pb", "2a", 0, 0, 0]], "relaxed_in": "r²SCAN", "starting_structure": "a measured one from the Crystallography Open Database", "before_relaxation": {"space_group": "Pm-3n", "cell": {"a": 5.27}, "sites": [["Nb", "6c", 0.25, 0, 0.5], ["Pb", "2a", 0, 0, 0]]}}, "measured": ["Measured at an unlisted temperature: a = 5.270 Å (Monatshefte für Chemie 94, 473, 1963; COD 1523834). The relaxed volume is 4.7% larger."], "notes_on_the_results": {"notes": ["Relaxed Nb₃Pb: space group Pm-3n, 8 atoms in the primitive cell, 19.16 Å³ per atom, 10.53 g/cm³", "Neighbours: Nb has 10 Nb (2 at 2.68 and 8 at 3.28 Å) and 4 Pb at 2.99 Å. Pb has 12 Nb at 2.99 Å [icosahedron].", "Formation energy: 0.028 eV per atom, from bcc Nb (space group Im-3m) and fcc Pb (space group Fm-3m).", "Cohesive energy: 5.48 eV per atom, from free atoms. The elements' own are Nb 6.40, Pb 2.81. These all leave out spin–orbit coupling, which usually lowers a free atom's energy more than a bound one's, and so would probably lower the crystal's cohesive energy by up to about 0.42 eV per atom.", "Magnetism: no moments. No lower state came from starting with parallel or opposed spins. The first, coarse run had moments, which died in the relaxation.", "Band gap (r²SCAN): none, so it is a metal. The density of states at the Fermi level, averaged over about 0.1 eV, is 1.62 per eV per atom."]}, "run_times": {"this_calculation": ["VASP, r²SCAN single point, 6 runs (8 atoms): from 71 s (256 k-points, light settings) to 6.5 min (256 k-points, spin-polarised, light settings) on 4 vCPUs, summing to 21 min.", "VASP, r²SCAN single point, 3 runs (16 atoms, 128 k-points, spin-polarised, light settings): 4.5 to 8.0 min each on 16 vCPUs, summing to 18 min.", "The learned potential PET-OMat, finite-difference Hessian to precondition DFT's relaxation, 2 runs (8 atoms): 9 to 10 s each on 4 vCPUs (AMD EPYC).", "VASP, r²SCAN relaxation, 2 runs (8 atoms, 128 k-points, spin-polarised, 2 steps): 3.0 to 3.5 min each on 16 vCPUs.", "VASP, r²SCAN single point with band energies (8 atoms, 500 k-points, bands at 48 k-points): 6.5 min on 4 vCPUs (AMD EPYC).", "Together these used 8.4 vCPU-hours."]}}